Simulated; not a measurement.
{"formula": "AlPSe4", "space_group": "P-42c", "property": "Seebeck coefficient against doping and temperature", "of": {"carriers": "electrons"}, "method": {"name": "Boltzmann equation at a constant relaxation time, on HSE06's bands with spin–orbit coupling, as our own script fitted them to its levels and r²SCAN's", "program": "The DFT code and BoltzTraP2 26.3.1", "known_error": "In our only tests with gaps over 1 eV in r²SCAN, on three oxides and TiCoSb, whose gaps reach 2.2 eV, it fell short of all 14 measured coefficients, typically by a third. Our checks add no k-points between the lines that a note describes, so a value can occasionally be off by several times what they show, above all where many bands cross near an edge, as in a supercell."}, "notes": ["Each mass is that of one parabolic band with as many electrons and the same conductivity or Seebeck coefficient.", "The values without an axis are for grains of all orientations side by side.", "While one sign of carrier conducts, the coefficient depends on how the relaxation time changes with energy, and not on its length. The second set of values has scattering in proportion to the density of states, which in doped crystals missed measurements by more, nearly always falling short, and sometimes had the wrong sign.", "The highest power factor is sought among the dopings of 10¹⁷ to 10²¹ per cm³ that give the coefficient the carriers' own sign, and leave the Fermi level within 0.5 eV of the gap.", "Doping only moves the Fermi level in the static crystal's bands, which is crude at 10²¹ per cm³. Phonon drag and polarons are left out, and whether the crystal can be so doped or so heated isn't calculated.", "The remaining notes are on the crystal's structure and ground state.", "The gap in r²SCAN+rVV10 is typically 20 to 30% too narrow, by our tests."], "structure": {"cell": {"a": 6.046, "c": 9.042}, "sites": [["Al", "2a", 0, 0, 0.25], ["P", "2b", 0.5, 0, 0.25], ["Se", "8n", 0.2048, 0.271, 0.6134]], "relaxed_in": "r²SCAN+rVV10", "starting_structure": "a guess, made by putting other elements into another crystal's structure, and relaxing or resizing it with learned potentials"}, "values": {"net_doping_per_cm3": [1e+18, 1e+19, 1e+20, 1e+21], "seebeck_coefficient_microvolt_per_K": {"300 K": [-466, -272, -105, -22], "600 K": [-558, -361, -176, -46], "900 K": [-615, -417, -226, -73]}, "seebeck_coefficient_with_scattering_by_density_of_states_microvolt_per_K": {"300 K": [-417, -224, -66, 27], "600 K": [-502, -305, -121, 23], "900 K": [-553, -355, -164, 1]}, "seebeck_coefficient_by_axis_microvolt_per_K": {"a": {"300 K": [-466, -272, -105, -21], "600 K": [-557, -360, -175, -46], "900 K": [-613, -416, -225, -73]}, "c": {"300 K": [-466, -272, -106, -23], "600 K": [-559, -362, -177, -46], "900 K": [-616, -418, -227, -72]}}, "conductivity_over_relaxation_time_1e18_per_ohm_m_s": {"300 K": [0.034, 0.34, 3.1, 18], "600 K": [0.03, 0.3, 2.8, 16], "900 K": [0.025, 0.25, 2.3, 14]}, "conductivity_over_relaxation_time_by_axis_1e18_per_ohm_m_s": {"a": {"300 K": [0.028, 0.28, 2.6, 14], "600 K": [0.025, 0.25, 2.3, 13], "900 K": [0.02, 0.2, 1.9, 11]}, "c": {"300 K": [0.046, 0.46, 4.3, 26], "600 K": [0.041, 0.41, 3.9, 23], "900 K": [0.034, 0.34, 3.2, 19]}}, "fermi_level_above_the_conduction_band_bottom_eV": {"300 K": [-0.08, -0.01, 0.08, 0.33], "600 K": [-0.21, -0.09, 0.06, 0.31], "900 K": [-0.37, -0.19, 0.0, 0.27]}, "conductivity_mass_in_electron_masses": {"300 K": [0.83, 0.84, 0.9, 1.5], "600 K": [0.93, 0.94, 1.0, 1.7], "900 K": [1.1, 1.1, 1.2, 2.1]}, "seebeck_mass_in_electron_masses": {"300 K": [0.81, 0.81, 0.83, 0.73], "600 K": [0.83, 0.83, 0.84, 0.78], "900 K": [0.85, 0.85, 0.86, 0.83]}, "highest_power_factor_over_relaxation_time_1e10_W_per_m_K2_s": {"300 K": 3.6, "600 K": 8.9, "900 K": 13}, "doping_at_that_power_factor_per_cm3": {"300 K": 6e+19, "600 K": 1e+20, "900 K": 2e+20}, "seebeck_coefficient_at_that_power_factor_microvolt_per_K": {"300 K": -138, "600 K": -151, "900 K": -168}, "gap_of_these_bands_eV": 2.42}, "ground_state": {"method": "r²SCAN+rVV10", "program": "dft", "energy_above_hull_meV_per_atom": 0, "magnetic_order": "none"}, "notes_on_the_results": {"notes": ["The bands are r²SCAN's, corrected by a fit to HSE06's own levels at 36 k-points. Near the edges the fit misses a point that is left out of it by about 3 meV, on average.", "The bands have a gap of 2.42 eV, against a gap of 1.82 eV in r²SCAN with spin–orbit coupling.", "Within 0.3 eV of their bottom, the conduction bands have minima at Γ (one valley).", "The sums count the calculated bands' states within 1.2 eV of the band edges, with BoltzTraP2's limit on the Fermi function's argument (fd._FD_XMAX) set to 60. For the second set, our script finds the mean squared velocity at each energy in bins of 0.005 meV, on up to eight randomly shifted k-meshes.", "BoltzTraP2 interpolated the bands from 233 k-points that symmetry leaves distinct, and misses further points near the edges by about 1 meV. The crystal's lattice planes lie up to 9.0 Å apart, so each k-point near a band edge was put on a line of 12 across the zone, at right angles to those planes. As a check, the sums were repeated with lines of half as many, and with a Fourier series that is smoother from one line to the next, each time with other random shifts. That changes the given tables of Seebeck coefficients and conductivities by 3% or less, with a coefficient's size taken as at least 86 μV/K and at most 500."]}, "run_times": {"this_property": ["r²SCAN single point, 2 runs (12 atoms): 11 s (36 k-points) and 18 s (108 k-points) on 4 vCPUs (AMD EPYC).", "r²SCAN single point with band energies, 2 runs (12 atoms, 36 k-points): 24 s (bands at 12 k-points) and 41 s (bands at 42 k-points) on 4 vCPUs (AMD EPYC).", "r²SCAN+SOC single point with band energies, 5 runs (12 atoms, 36 k-points): from 10 s (bands at 4 k-points) to 37 s (bands at 64 k-points) on 16 vCPUs (AMD EPYC), summing to 96 s.", "Gaussian-process model of a hybrid's correction to the bands, 3 runs: 1 to 2 s each on 4 vCPUs (AMD EPYC), summing to 4 s.", "HSE06+SOC single point with band energies, 3 runs (12 atoms, 18 k-points, light settings): from 86 s (bands at 9 k-points) to 1.9 min (bands at 12 k-points) on 32 vCPUs (AMD EPYC), summing to 4.8 min.", "r²SCAN+SOC single point with band energies, 2 runs (12 atoms, 36 k-points, bands at 84 k-points): 87 to 91 s each on 16 vCPUs (Intel Xeon).", "BoltzTraP2, band interpolation and Boltzmann transport, 3 runs (12 atoms, 22 bands): from 22 s to 24 s (both of those: 233 irreducible k-points) on 4 vCPUs (AMD EPYC), summing to 69 s.", "BoltzTraP2, band interpolation and search for valleys (12 atoms, 22 bands, 71 irreducible k-points): 3 s on 4 vCPUs (AMD EPYC).", "Together these used 4.0 vCPU-hours."]}}